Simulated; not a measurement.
{"formula": "Sc2Ir3PtSi4", "space_group": "P-4m2", "property": "Bader charges", "method": {"name": "r²SCAN, with Bader's analysis of the density", "program": "our DFT code", "known_error": "In our tests on over 100 crystals, our DFT code's and VASP's mean charges of an element differed by 0.01 e in the median, and by about 0.3 e at most, in perchlorates, where our DFT code's match a calculation with all the electrons."}, "notes": ["Sites are numbered by element in the order of the structure's list, and are given only where an element's atoms differ by 0.05 e or more.", "A Bader charge is not an oxidation state: in a salt it's usually smaller, and in an alloy it also counts how the atoms share the space.", "Our own script averages the atoms' charges, and gives any maximum of the density on a bond between two like atoms of a non-metal or metalloid to those atoms.", "Electrons between the atoms, as in an electride, count as an atom's unless the density has a maximum there.", "The values leave out spin–orbit coupling."], "values": {"mean_charges_e": {"Sc": 1.69, "Ir": -2.41, "Pt": -1.39, "Si": 1.31}, "charges_of_unlike_sites_e": {"Ir1": -1.46, "Ir2": -2.89, "Si1": 1.38, "Si2": 1.37, "Si3": 1.25}, "mean_basin_volumes_Å3": {"Sc": 11.2, "Ir": 25.1, "Pt": 21.3, "Si": 9.9}}, "structure": {"cell": {"a": 3.981, "c": 10.014}, "sites": [["Sc", "2g", 0, 0.5, 0.2574], ["Ir", "1a", 0, 0, 0], ["Ir", "2g", 0, 0.5, 0.6324], ["Pt", "1b", 0.5, 0.5, 0], ["Si", "1c", 0.5, 0.5, 0.5], ["Si", "1d", 0, 0, 0.5], ["Si", "2g", 0, 0.5, 0.8619]], "relaxed_in": "r²SCAN", "starting_structure": "a calculated one from the Alexandria database"}, "ground_state": {"method": "r²SCAN", "program": "our DFT code", "energy_above_hull_meV_per_atom": 39, "magnetic_order": "none"}, "run_times": {"this_property": ["Our DFT code, r²SCAN single point with Bader charges (10 atoms, 588 k-points): 25 s on 4 vCPUs (AMD EPYC)."]}}